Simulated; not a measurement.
{"material": "amorphous SiO₂/largely crystalline HfO₂ with an oxide layer of 75% V and 25% Mg", "family": "dipole layers between amorphous silica and largely crystalline hafnia", "design": {"dopant": "Mg", "codopant": "V", "share": 75}, "added_cations_1e14_per_cm2": {"Mg": 1.81, "V": 5.44}, "method": "Learned potentials made this structure. NEP89 quenched the two films, and PET-MAD relaxed them, and then, with every mass set to 25 u, melted the middle of the stack at 5000 K, held it at 3200 K for 4.5 ps, cooled it to 1400 K in 9 ps and then to 100 K, and relaxed it. r²SCAN at 500 eV (PAW, Γ point, dipole correction) then relaxed it for up to 12 steps, towards 0.12 eV/Å. Atoms tagged 0 stayed where the potentials put them, and those tagged 2 moved as one body. The undoped stacks' and crystalline oxides' values were calculated beforehand in the DFT code, with the same PAW files. A threshold shift is the vacuum step of a blank, which is the same stack with a layer of HfO₂, less this stack's.", "check_against_measurements": "This method missed its check: for six elements, differences between mean shifts were 0.32 V off, where 0.25 was allowed and predicting no change gives 0.44. That supports a large change's direction, and not its size. The other quantities are unchecked. No measured shift was compared for V.", "limits": "There is no silicon channel, gate metal or fixed charge, and the layer was put at the interface by hand. The potentials have no explicit long-range electrostatics. PET-MAD's energies favour large dipoles more than r²SCAN's do, so it probably exaggerates differences between layers. The slab's free faces can set its gap. The melt's height is fixed by an assumed volume for each oxide, which the added thickness mostly repeats.", "note": "This is one small glass. Its step scatters from glass to glass by 0.6 to 1.2 V, depending on the layer, so only the mean of many is a prediction. A state's shares are as the DFT code divides it among the atoms, and another division would give other shares.", "zero_of_the_shifts": "The blank only adds HfO₂ to HfO₂, which should shift nothing, yet its vacuum step lies 0.26 ± 0.05 V from that of the stack with no layer, for an unknown cause. So the zero of these shifts is unsure by about that much, and those from the blank were mostly more negative than the measured ones. This layer's mean shift is negative from the blank and positive from the stack with no layer, so the calculation doesn't show which way it moves a threshold.", "threshold_shift_of_all_cells_V": {"mean": -0.154, "standard_error": 0.07, "cells": 122, "mean_from_the_stack_with_no_layer": 0.121}, "r2SCAN": {"vacuum_step_hafnia_less_silica_eV": -0.86, "slab_gap_eV": 1.049, "highest_filled_state_shares": {"Si": 0.0, "O": 0.95, "Hf": 0.05, "V": 0.0, "Mg": 0.0}, "lowest_empty_state_shares": {"Si": 0.01, "O": 0.28, "Hf": 0.0, "V": 0.7, "Mg": 0.0}, "threshold_shift_V": -0.834, "largest_force_left_eV_per_angstrom": 0.114, "dopants": {"Mg": {"effective_coordination_number": 3.57, "oxygen_bond_angstrom": 1.993, "share_of_its_oxygens_on_Si": 0.43, "share_of_its_oxygens_on_Hf": 0.43}, "V": {"effective_coordination_number": 3.94, "oxygen_bond_angstrom": 1.727, "share_of_its_oxygens_on_Si": 0.36, "share_of_its_oxygens_on_Hf": 0.52}}, "Si_O_Si_bridges": 41, "oxygens_on_one_Si": 14, "O_O_bonds": 0}, "structure_from_the_learned_potentials": {"cell_angstrom": [10.5, 10.5, 30.0], "elements": "Si O O O O O Si O O O O O Si Si O Si O O O Si O O O Si O Si Si Si O O Si Si O Si Si Si O O O Si Si O Si O O Si O O O O O Si O Si O O O O Si O Si O Si O O O O O O O O O O O O O O O Hf Hf O O O O O Hf Hf Hf Hf O O O O O O O Hf O Hf Hf O Hf O Hf Hf O O O O O Hf O O O O O O Hf O O O Hf O O Hf Hf O Hf O O Hf O Hf Hf O Hf O O O O O O Hf Hf O O V V V V Mg O O O V O O O O O O O Mg O O O O V O", "tags": "1101111100111111100001001000011101100010000010000010101010100010111001111112221212212121112122112122222122211121121221121211111222122122111222111111111111111111111111111", "positions_angstrom": [[0.906, 1.548, 11.493], [3.506, 5.509, 20.97], [5.498, 1.942, 7.998], [8.227, 9.01, 13.722], [0.361, 1.095, 12.947], [6.236, 9.13, 15.388], [2.394, 6.597, 9.637], [3.703, 4.715, 12.256], [8.62, 5.064, 6.899], [3.021, 6.167, 8.205], [4.264, 9.769, 10.714], [6.37, 4.966, 11.45], [4.86, 8.271, 10.79], [0.209, 1.852, 14.371], [9.657, 3.092, 13.869], [2.144, 4.437, 11.817], [5.261, 7.858, 12.262], [2.45, 4.68, 5.996], [6.457, 4.384, 8.227], [3.416, 8.642, 6.46], [3.221, 0.674, 7.638], [8.12, 5.814, 9.531], [1.993, 8.897, 7.255], [6.089, 3.212, 7.176], [1.88, 5.323, 10.499], [8.752, 9.887, 7.521], [2.376, 6.126, 6.69], [6.188, 8.374, 8.01], [5.011, 3.895, 6.173], [3.925, 1.72, 10.123], [5.301, 4.502, 12.601], [5.154, 1.468, 13.369], [9.232, 0.253, 6.221], [7.828, 5.602, 11.094], [5.027, 8.42, 16.219], [0.744, 7.982, 7.782], [3.233, 3.182, 7.991], [9.786, 8.64, 7.693], [1.098, 7.541, 9.316], [7.53, 5.58, 8.014], [8.826, 3.444, 6.8], [0.48, 1.343, 7.838], [0.002, 1.269, 6.279], [3.533, 9.895, 5.429], [3.587, 7.318, 10.408], [3.462, 3.5, 6.392], [7.404, 2.807, 6.328], [4.726, 8.61, 7.393], [8.807, 0.345, 8.84], [3.287, 2.171, 5.485], [1.038, 4.847, 12.958], [3.953, 1.818, 8.54], [1.868, 0.351, 10.988], [2.821, 0.724, 6.032], [5.41, 6.814, 16.329], [9.991, 2.781, 5.872], [6.225, 0.253, 13.156], [9.069, 2.975, 8.342], [7.073, 9.973, 14.316], [6.768, 6.92, 7.592], [9.789, 1.638, 8.899], [0.836, 6.633, 6.852], [3.462, 0.546, 11.147], [7.237, 9.408, 7.347], [3.784, 1.016, 12.671], [10.233, 1.822, 10.43], [1.829, 2.882, 11.557], [3.229, 7.18, 5.778], [1.272, 0.677, 5.518], [7.978, 6.983, 11.969], [3.79, 8.405, 15.178], [6.03, 8.298, 9.635], [1.293, 4.217, 19.859], [8.482, 3.639, 18.945], [9.303, 0.645, 18.565], [10.042, 5.558, 24.522], [1.985, 5.564, 24.561], [7.553, 3.816, 22.753], [10.127, 6.85, 16.735], [0.837, 0.309, 24.142], [3.242, 7.041, 18.381], [10.08, 3.808, 22.564], [1.986, 9.058, 24.561], [0.828, 1.957, 20.453], [4.787, 5.57, 24.503], [2.371, 2.414, 19.201], [3.418, 9.063, 23.026], [4.829, 3.996, 20.494], [0.098, 10.119, 17.167], [3.683, 9.328, 20.613], [4.788, 2.069, 24.504], [3.587, 0.783, 18.815], [10.079, 7.31, 22.565], [4.828, 7.315, 22.544], [9.179, 5.551, 20.82], [9.8, 8.432, 18.034], [8.67, 5.566, 23.049], [9.114, 9.081, 20.819], [8.67, 2.066, 23.049], [0.838, 7.311, 24.143], [7.555, 7.318, 22.753], [6.078, 0.318, 24.136], [4.787, 9.067, 24.5], [2.09, 6.088, 19.64], [0.839, 3.81, 24.143], [2.299, 0.31, 22.743], [4.827, 3.813, 22.548], [6.564, 10.424, 19.713], [0.022, 8.664, 15.606], [2.029, 9.567, 16.78], [6.08, 3.817, 24.136], [10.115, 6.814, 13.487], [8.267, 6.921, 15.556], [7.227, 5.568, 24.566], [8.829, 1.91, 20.878], [2.302, 3.813, 22.746], [10.042, 9.066, 24.521], [9.752, 7.369, 19.936], [1.15, 10.21, 19.032], [1.989, 2.059, 24.561], [7.179, 3.478, 15.396], [6.08, 7.318, 24.133], [2.951, 4.602, 16.176], [6.038, 2.401, 20.217], [4.832, 0.501, 20.419], [10.003, 3.689, 20.465], [3.593, 2.241, 20.928], [3.419, 2.062, 23.029], [7.23, 2.069, 24.571], [7.551, 0.319, 22.754], [7.548, 1.513, 19.228], [7.227, 9.069, 24.567], [3.418, 5.565, 23.029], [10.237, 0.256, 20.372], [2.299, 7.313, 22.742], [8.669, 9.068, 23.047], [8.274, 6.43, 18.353], [0.308, 6.104, 18.463], [1.174, 7.702, 20.262], [4.826, 0.316, 22.548], [10.047, 2.06, 24.517], [10.078, 0.306, 22.562], [6.784, 5.516, 15.508], [3.009, 9.175, 18.676], [5.603, 2.916, 12.798], [10.318, 0.964, 15.623], [1.502, 3.81, 16.1], [7.423, 5.049, 18.769], [1.815, 8.295, 15.297], [9.768, 4.69, 13.251], [3.946, 7.335, 13.518], [1.389, 2.74, 17.448], [1.642, 6.87, 16.125], [1.564, 2.707, 14.715], [6.625, 1.962, 15.814], [6.542, 1.826, 17.457], [9.123, 4.658, 11.633], [3.722, 4.006, 18.8], [0.092, 4.822, 15.921], [2.003, 7.936, 13.673], [6.369, 5.283, 20.067], [8.199, 5.318, 13.866], [4.215, 5.531, 17.443], [6.332, 4.787, 17.439], [5.08, 1.665, 15.009], [5.461, 5.411, 13.958], [7.696, 0.747, 15.168], [8.569, 7.259, 13.626], [4.72, 9.125, 17.602]]}, "structure_after_r2SCAN": {"cell_angstrom": [10.5, 10.5, 30.0], "elements": "Si O O O O O Si O O O O O Si Si O Si O O O Si O O O Si O Si Si Si O O Si Si O Si Si Si O O O Si Si O Si O O Si O O O O O Si O Si O O O O Si O Si O Si O O O O O O O O O O O O O O O Hf Hf O O O O O Hf Hf Hf Hf O O O O O O O Hf O Hf Hf O Hf O Hf Hf O O O O O Hf O O O O O O Hf O O O Hf O O Hf Hf O Hf O O Hf O Hf Hf O Hf O O O O O O Hf Hf O O V V V V Mg O O O V O O O O O O O Mg O O O O V O", "tags": "1101111100111111100001001000011101100010000010000010101010100010111001111112221212212121112122112122222122211121121221121211111222122122111222111111111111111111111111111", "positions_angstrom": [[0.958, 1.65, 11.506], [3.897, 6.046, 20.867], [5.498, 1.942, 7.998], [8.492, 9.308, 13.446], [0.446, 1.28, 12.996], [6.492, 9.345, 15.12], [2.424, 6.653, 9.627], [3.779, 4.853, 12.253], [8.62, 5.064, 6.899], [3.021, 6.167, 8.205], [4.291, 9.828, 10.723], [6.456, 5.101, 11.437], [4.891, 8.332, 10.776], [0.372, 2.125, 14.372], [9.781, 3.317, 13.855], [2.233, 4.543, 11.812], [5.329, 7.917, 12.23], [2.45, 4.68, 5.996], [6.457, 4.384, 8.227], [3.416, 8.642, 6.46], [3.221, 0.674, 7.638], [8.164, 5.864, 9.493], [1.993, 8.897, 7.255], [6.089, 3.212, 7.176], [1.934, 5.378, 10.48], [8.752, 9.887, 7.521], [2.376, 6.126, 6.69], [6.188, 8.374, 8.01], [5.011, 3.895, 6.173], [3.945, 1.761, 10.124], [5.382, 4.669, 12.593], [5.286, 1.612, 13.31], [9.232, 0.253, 6.221], [7.908, 5.731, 11.067], [5.33, 8.735, 16.084], [0.744, 7.982, 7.782], [3.233, 3.182, 7.991], [9.786, 8.64, 7.693], [1.113, 7.574, 9.318], [7.53, 5.58, 8.014], [8.826, 3.444, 6.8], [0.48, 1.343, 7.838], [0.002, 1.269, 6.279], [3.533, 9.895, 5.429], [3.621, 7.386, 10.376], [3.462, 3.5, 6.392], [7.404, 2.807, 6.328], [4.726, 8.61, 7.393], [8.807, 0.345, 8.84], [3.287, 2.171, 5.485], [1.163, 5.054, 12.95], [3.953, 1.818, 8.54], [1.919, 0.432, 11.063], [2.821, 0.724, 6.032], [5.734, 7.133, 16.275], [9.991, 2.781, 5.872], [6.405, 0.478, 12.952], [9.069, 2.975, 8.342], [7.322, 10.23, 14.076], [6.768, 6.92, 7.592], [9.789, 1.638, 8.899], [0.836, 6.633, 6.852], [3.516, 0.611, 11.187], [7.237, 9.408, 7.347], [3.891, 1.106, 12.691], [10.283, 1.842, 10.421], [1.868, 2.996, 11.563], [3.229, 7.18, 5.778], [1.272, 0.677, 5.518], [8.102, 7.124, 11.884], [4.013, 8.607, 15.162], [6.056, 8.347, 9.626], [1.681, 4.725, 19.814], [8.886, 4.068, 18.828], [9.66, 1.074, 18.529], [10.435, 6.09, 24.432], [2.378, 6.096, 24.471], [7.946, 4.348, 22.663], [10.336, 7.231, 16.704], [1.23, 0.84, 24.052], [3.542, 7.55, 18.246], [10.472, 4.34, 22.474], [2.379, 9.589, 24.471], [1.204, 2.458, 20.323], [5.179, 6.102, 24.413], [2.746, 2.94, 19.106], [3.81, 9.595, 22.937], [5.198, 4.536, 20.393], [0.37, 10.49, 17.173], [4.066, 9.842, 20.464], [5.181, 2.601, 24.415], [3.946, 1.292, 18.694], [10.472, 7.842, 22.475], [5.22, 7.847, 22.454], [9.526, 6.046, 20.725], [10.036, 8.84, 18.019], [9.063, 6.098, 22.959], [9.489, 9.601, 20.761], [9.062, 2.598, 22.959], [1.23, 7.842, 24.054], [7.948, 7.85, 22.664], [6.47, 0.85, 24.046], [5.179, 9.599, 24.411], [2.448, 6.601, 19.564], [1.231, 4.341, 24.054], [2.692, 0.842, 22.653], [5.219, 4.345, 22.458], [6.93, 10.915, 19.704], [0.239, 9.031, 15.586], [2.307, 9.962, 16.666], [6.472, 4.349, 24.046], [10.338, 7.158, 13.284], [8.501, 7.268, 15.349], [7.619, 6.1, 24.476], [9.208, 2.418, 20.793], [2.694, 4.345, 22.656], [10.435, 9.598, 24.431], [10.123, 7.865, 19.928], [1.5, 10.617, 18.96], [2.381, 2.591, 24.471], [7.307, 3.71, 15.175], [6.472, 7.849, 24.043], [3.158, 5.0, 16.007], [6.385, 2.931, 20.021], [5.186, 1.026, 20.332], [10.378, 4.198, 20.378], [3.967, 2.777, 20.822], [3.811, 2.594, 22.939], [7.622, 2.601, 24.481], [7.944, 0.851, 22.665], [7.918, 1.975, 19.148], [7.619, 9.601, 24.477], [3.81, 6.097, 22.939], [10.628, 0.756, 20.317], [2.691, 7.845, 22.652], [9.062, 9.6, 22.957], [8.621, 6.736, 18.035], [0.649, 6.584, 18.42], [1.524, 8.171, 20.244], [5.218, 0.848, 22.458], [10.439, 2.592, 24.427], [10.47, 0.838, 22.472], [7.013, 5.787, 15.387], [3.404, 9.693, 18.526], [5.648, 3.08, 12.757], [10.496, 1.336, 15.681], [1.709, 4.188, 15.997], [7.77, 5.408, 18.577], [2.018, 8.679, 15.256], [9.893, 4.86, 13.146], [4.028, 7.543, 13.527], [1.664, 3.197, 17.391], [1.844, 7.219, 16.027], [1.72, 3.007, 14.656], [6.891, 2.176, 15.665], [6.965, 2.084, 17.312], [9.214, 4.757, 11.56], [4.07, 4.53, 18.687], [0.292, 5.182, 15.901], [2.188, 8.399, 13.615], [6.743, 5.77, 19.876], [8.438, 5.563, 13.805], [4.382, 5.976, 17.274], [6.699, 5.018, 17.28], [5.32, 1.752, 14.958], [5.595, 5.584, 13.936], [7.952, 0.997, 14.926], [8.803, 7.552, 13.491], [5.101, 9.582, 17.407]]}, "run_times": ["melt and quench of 2 cells with the learned potential PET-MAD, 64 runs (169 atoms): 4,422 to 5,879 s each on 4 vCPUs (AMD EPYC).", "r²SCAN relaxation, 128 runs (169 atoms): 109 to 1,428 s each on 16 vCPUs (AMD EPYC, Intel Xeon).", "HSE06 single point, 4 runs (169 atoms): 686 to 1,022 s each on 16 vCPUs (AMD EPYC)."]}